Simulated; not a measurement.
{"formula": "Si2ON2", "space_group": "Cmc2_1", "property": "point defect", "of": {"defect": "Cr on Si's site"}, "method": {"name": "HSE06 supercell at one k-point, with the atoms relaxed from where r²SCAN left them after a search in PBEsol, and corrected for its size", "program": "VASP 6.6.1, with our DFT code for the band gap and the permittivities, and pydefect 0.10.1 for the correction", "known_error": "Twelve levels of V to Ni in five semiconductors, none an oxide or halide, lay 0.2 eV too near the valence band on average and up to 0.75; those tests had no relaxation in the hybrid. This method failed a later check on 3d metals on a host atom's site, though it would have passed without the cases in Ge. It missed 10 of 29 measured levels, and we allowed at most a fifth. With each missed one put at a band edge, it was off by 22% of the gap on average, and a guess of mid-gap by 22%. That leaves out 16 more, which it hadn't settled or hadn't been run for. Of the 14 in hosts other than Ge it missed 1, and was off by 9%, against that guess's 22%."}, "notes": ["Charges from +2 to −4 were calculated, in a supercell of 80 atoms whose images lie 10.5 Å apart. There, at one mean-value k-point, away from Γ, VASP relaxed 59 defect structures with PBEsol, and then, with r²SCAN, the best at each charge that the defect held. A relaxation stops, often at its first step in the second functional, once it is predicted to gain under 4 meV more in the first or 8 meV in the second, and that gain is counted. One that runs out of steps may have up to 50 meV left. The size correction (after Kumagai and Oba) uses a static permittivity of 5.3 to 6.4 by axis.", "Only the nearest neighbours are listed, so longer bonds may be left out.", "The remaining notes are on the crystal's structure and ground state.", "The gap in r²SCAN is typically 20 to 30% too narrow, by our tests."], "caution": "Some of these results are doubtful; see the notes after them.", "values": {"stable_charges": null, "transition_levels": null}, "structure": {"cell": {"a": 8.885, "b": 5.501, "c": 4.856}, "sites": [["Si", "8b", 0.1768, 0.1506, 0], ["O", "4a", 0, 0.2108, 0.0513], ["N", "8b", 0.2183, 0.1241, 0.6552]], "relaxed_in": "r²SCAN", "starting_structure": "a measured one from the Crystallography Open Database"}, "ground_state": {"method": "r²SCAN", "program": "our DFT code", "energy_above_hull_meV_per_atom": 0, "magnetic_order": "none"}, "notes_on_the_results": {"notes": ["The defect's levels aren't settled, since at a charge of +2 a run didn't finish or didn't settle. The study goes on without counting those runs of the defect, so none of the numbers below is settled.", "VASP then relaxed the perfect cell and seven of the defect's structures in HSE06, on the same lattice. The perfect cell's atoms moved by up to 0.03 Å, which gained 0.02 eV, and the defect's structures were given the same moves beforehand. The valence-band top is the perfect cell's highest level, moved by r²SCAN's step from its k-point to the true top. The gap of 6.59 eV is HSE06's by our DFT code on r²SCAN's structure, less the 0.02 eV by which relaxing narrowed it at the cell's k-point.", "As the Fermi level rises through the gap, the defect's charge goes from +1 to 0, then −1, then −2, then −4. (+1/0) lies 0.77 eV above the valence-band top and 5.82 eV below the conduction-band bottom. (0/−1) lies 3.35 eV above the valence-band top and 3.24 eV below the conduction-band bottom. (−1/−2) lies 5.20 eV above the valence-band top and 1.39 eV below the conduction-band bottom. (−2/−4) lies 6.40 eV above the valence-band top and 0.18 eV below the conduction-band bottom. It takes more than one electron at once, but there the charge −3 lies 0.04 eV higher, so near that a negative U isn't shown.", "Counting from the valence-band top, the study from r²SCAN's energies, in HSE06's gap of 6.61 eV on r²SCAN's structure, has (+2/+1) at 0.01 eV; (+1/0) at 1.30 eV; (0/−1) at 3.75 eV; (−1/−2) at 5.45 eV; (−2/−3) at 6.21 eV; (−3/−4) at 6.52 eV.", "At a charge of +1, with one unpaired electron and 84% of the atoms' spin on one Cr, it has 1 O at 1.69 Å and 3 N at 1.76 Å, where Si had 1 O at 1.62 Å and 3 N at 1.72 Å. At a charge of 0, with two unpaired electrons and 95% of the atoms' spin on one Cr, it has 1 O at 1.72 Å and 3 N at 1.82 Å, where Si had 1 O at 1.62 Å and 3 N at 1.72 Å. At a charge of −1, with three unpaired electrons and 96% of the atoms' spin on one Cr, it has 1 O at 1.83 Å and 3 N at 1.91 Å, where Si had 1 O at 1.62 Å and 3 N at 1.72 Å. At a charge of −2, with four unpaired electrons and 97% of the atoms' spin on one Cr, it has 1 O at 1.90 Å and 3 N at 1.96 to 2.08 Å, where Si had 1 O at 1.62 Å and 3 N at 1.72 Å, and lies 0.3 Å off the site. At a charge of −4, with four unpaired electrons and 96% of the atoms' spin on one Cr, it has 1 O at 2.02 Å, 3 N at 2.06 to 2.14 Å and 1 Si at 2.36 Å, where Si had 1 O at 1.62 Å and 3 N at 1.72 Å, and lies 0.6 Å off the site, and one O atom has moved 1.8 Å off its site.", "The defect's own relaxation in HSE06 gained 0.03 eV at +2, 0.02 eV at +1, 0.01 eV at 0, 0.01 eV at −1, 0.02 eV at −2, 0.02 eV at −3 and 0.02 eV at −4.", "At a charge of −1 the defect can capture a hole from the valence-band top, which frees 3.35 eV. Its luminescence isn't settled, since its levels aren't, so these numbers are only for information. The atoms then move, by 2.6 amu^½ Å in mass-weighted distance, and give 1.16 eV to phonons, so the emission peaks at 2.19 eV. Of that relaxation, 0.29 eV is the correction for the cell's size, mostly for the ions' polarisation beyond it. The motion and its forces are only those within the cell. By the forces that set off that motion, the phonons' mean energy is 92 meV, and so the Huang–Rhys factor is 13. That makes the band 0.77 eV wide at half its height in the cold, and 0.79 eV at 300 K. The two states' parabolas cross 1.0 eV up, which is the classical barrier to capture without light. Any error in HSE06's gap passes into these energies.", "At a charge of +2 at least one starting structure didn't settle, or rearranged the whole cell, and is left out. Where Cr has a partly filled d or f shell, its levels are less sure, since its starting structures and spins come from semilocal functionals, and a hybrid too can misplace such a shell. That near the conduction-band bottom, and at so high a charge, (−2/−4) may not lie in the gap at all, given the error of the correction for the cell's size.", "No functional gave this defect settled charges or levels, so there are none to compare.", "Across a series of dopants on Si's site in this crystal, r²SCAN, HSE06 and DD-RSH-CAM mostly agree on the trend of the levels that all three give as values. Among 9 dopants, 36 pairs of those levels have the same charges and lie at least 5% of the gap apart in some functional, and all three put 34 of these pairs in the same order. That leaves out any level that one of them doesn't settle, on which they may agree less. On whether a dopant can turn positive, negative, both or neither anywhere in the gap, they agree for 6 of the 7 whose stable charges all three give."]}, "run_times": {"this_property": ["Our DFT code, r²SCAN single point (10 atoms, 72 k-points): 4 s on 4 vCPUs (AMD EPYC).", "Our DFT code, HSE06 single point with band energies (10 atoms, 60 k-points, bands at 2 k-points): 28 s on 16 vCPUs (AMD EPYC).", "Our DFT code, r²SCAN single point with band energies (10 atoms, 180 k-points, bands at 4 k-points): 5 s on 4 vCPUs (AMD EPYC).", "Our DFT code, r²SCAN DFPT Γ-point phonons, permittivity and Born charges with their ground state (10 atoms, 72 k-points, further k-points of its own for the field's response): 14 s on 16 vCPUs (AMD EPYC).", "pydefect, finite-size charge corrections, 61 runs: 1 to 3 s each on 4 vCPUs, summing to 2.1 min.", "Its runs, timed or not, include those on the perfect crystal, and the semilocal search for the defect's structures."]}}